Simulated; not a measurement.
{"material": "amorphous SiO₂/largely crystalline HfO₂ with an oxide layer of 75% Gd and 25% B", "family": "dipole layers between amorphous silica and largely crystalline hafnia", "design": {"dopant": "B", "codopant": "Gd", "share": 75}, "added_cations_1e14_per_cm2": {"B": 1.81, "Gd": 5.44}, "method": "Learned potentials made this structure. NEP89 quenched the two films, and PET-MAD relaxed them, and then, with every mass set to 25 u, melted the middle of the stack at 5000 K, held it at 3200 K for 4.5 ps, cooled it to 1400 K in 9 ps and then to 100 K, and relaxed it. r²SCAN in VASP at 420 eV (PAW, Γ point, dipole correction) then relaxed it for up to 12 steps, towards 0.12 eV/Å. Atoms tagged 0 stayed where the potentials put them, and those tagged 2 moved as one body. A threshold shift is the vacuum step of a blank, which is the same stack with a layer of HfO₂, less this stack's. The learned potential is poor for open 4f shells, so it melted Y in place of Gd, and only the DFT relaxation tells the two apart. There Gd is trivalent, with its 4f electrons held in the core, so their levels are left out of the gap. Our DFT code has no PAW file of Eu, Gd or Yb with 4f in the core, so VASP calculated these cells. The undoped ones are our DFT code's.", "check_against_measurements": "This method missed its check: for six elements, differences between mean shifts were 0.32 V off, where 0.25 was allowed and predicting no change gives 0.44. That supports a large change's direction, and not its size. The other quantities are unchecked. No measured shift was compared for B. Measured with Gd alone, in other stacks: about −0.35 V from a cap of unknown dose, though +0.11 V without the gate's silicon overlayer (Caraveo-Frescas et al., Applied Physics Letters, 2012).", "limits": "There is no silicon channel, gate metal or fixed charge, and the layer was put at the interface by hand. The potentials have no explicit long-range electrostatics. PET-MAD's energies favour large dipoles more than r²SCAN's do, so it probably exaggerates differences between layers. The slab's free faces can set its gap. The melt's height is fixed by an assumed volume for each oxide, which the added thickness mostly repeats.", "note": "This is one small glass. Its step scatters from glass to glass by 0.6 to 1.2 V, depending on the layer, so only the mean of many is a prediction. A state's shares are of its weight inside VASP's PAW spheres, and another division would give other shares.", "zero_of_the_shifts": "The blank only adds HfO₂ to HfO₂, which should shift nothing, yet its vacuum step lies 0.26 ± 0.05 V from that of the stack with no layer, for an unknown cause. So the zero of these shifts is unsure by about that much, and those from the blank were mostly more negative than the measured ones.", "threshold_shift_of_all_cells_V": {"mean": -0.361, "standard_error": 0.087, "cells": 128, "mean_from_the_stack_with_no_layer": -0.096}, "r2SCAN": {"vacuum_step_hafnia_less_silica_eV": -0.293, "slab_gap_eV": 4.187, "highest_filled_state_shares": {"O": 0.95, "Si": 0.0, "Hf": 0.05, "Gd": 0.0, "B": 0.0}, "lowest_empty_state_shares": {"O": 0.2, "Si": 0.03, "Hf": 0.54, "Gd": 0.22, "B": 0.0}, "threshold_shift_V": -0.591, "largest_force_left_eV_per_angstrom": 0.375, "dopants": {"B": {"effective_coordination_number": 2.9, "oxygen_bond_angstrom": 1.375, "share_of_its_oxygens_on_Si": 0.33, "share_of_its_oxygens_on_Hf": 0.5}, "Gd": {"effective_coordination_number": 5.39, "oxygen_bond_angstrom": 2.313, "share_of_its_oxygens_on_Si": 0.42, "share_of_its_oxygens_on_Hf": 0.65}}, "Si_O_Si_bridges": 40, "oxygens_on_one_Si": 16, "O_O_bonds": 0}, "structure_from_the_learned_potentials": {"cell_angstrom": [10.5, 10.5, 29.0], "elements": "O Si O O O O Si O O O Si O O Si O O Si Si Si O O Si O O O Si Si O Si O O O Si O O Si Si O O Si O Si O Si O O O O Si Si O O Si O O Si O O Si O O O O O O O Si O O O Si O O O Hf O O O O O Hf O O Hf O O Hf O O O Hf O O O Hf O O O Hf O Hf O O O O O O O O O O O Hf O O Hf Hf Hf O O Hf O O Hf Hf Hf Hf Hf Hf Hf O O O Hf Hf Hf O O O O O O Hf O O Gd O Gd O O O B O O B O Gd O Gd Gd O O Gd O", "tags": "01001000101100110111010010110011010010011000100000010010000101110110111111221222111211221221211221211122211212222211212222212122211111112111121211111111111111111111", "positions_angstrom": [[7.891, 5.193, 6.407], [7.558, 0.24, 10.949], [6.822, 0.282, 8.136], [1.609, 0.13, 8.087], [2.04, 1.915, 10.262], [0.536, 1.276, 5.965], [8.693, 3.921, 7.071], [8.406, 7.182, 8.108], [3.299, 6.374, 12.37], [0.491, 7.145, 8.0], [9.14, 4.602, 10.209], [7.658, 1.63, 10.023], [2.058, 3.404, 5.457], [9.74, 7.282, 9.047], [9.737, 6.107, 10.134], [7.173, 9.357, 10.116], [4.563, 2.6, 8.345], [1.96, 6.002, 11.437], [1.203, 0.189, 16.449], [7.878, 4.599, 11.193], [5.439, 8.671, 7.84], [10.261, 10.089, 10.617], [3.94, 5.146, 5.318], [1.858, 6.798, 5.727], [4.803, 4.905, 9.58], [4.308, 0.776, 6.017], [7.293, 2.83, 14.742], [0.968, 9.944, 11.65], [6.03, 9.64, 8.99], [7.02, 7.79, 5.934], [6.268, 0.434, 11.947], [3.608, 0.648, 12.033], [7.302, 1.797, 8.403], [9.92, 8.733, 9.77], [4.41, 7.724, 5.572], [0.564, 7.515, 6.404], [4.653, 7.154, 11.802], [9.622, 7.086, 5.776], [4.414, 2.258, 5.268], [3.346, 2.113, 11.195], [8.98, 10.464, 11.591], [1.221, 1.483, 8.889], [6.127, 2.892, 8.443], [3.434, 6.524, 6.054], [8.812, 2.684, 14.201], [3.928, 3.719, 7.391], [5.436, 10.142, 5.659], [4.317, 1.161, 7.608], [8.194, 6.815, 6.527], [3.628, 3.622, 5.802], [8.135, 2.38, 7.119], [1.496, 4.565, 11.981], [0.884, 2.815, 6.386], [3.536, 6.479, 7.664], [10.35, 0.887, 9.571], [1.424, 10.497, 6.465], [8.848, 4.271, 8.631], [2.868, 0.084, 5.729], [5.616, 8.594, 6.223], [10.236, 3.543, 10.774], [0.703, 9.109, 6.146], [6.306, 3.682, 13.651], [3.854, 3.257, 12.203], [4.778, 10.079, 9.948], [10.112, 3.799, 6.297], [4.424, 2.306, 9.967], [3.845, 6.128, 9.225], [1.507, 2.741, 7.902], [7.509, 4.108, 15.832], [5.757, 6.12, 12.393], [4.863, 10.164, 11.568], [4.512, 7.322, 10.183], [2.22, 3.559, 18.595], [1.165, 8.321, 14.503], [9.968, 0.685, 22.203], [8.221, 10.069, 21.916], [5.004, 1.089, 17.728], [6.469, 9.747, 23.727], [8.219, 7.345, 21.724], [8.216, 2.095, 21.716], [6.296, 4.862, 17.252], [5.02, 9.19, 19.314], [0.989, 6.187, 17.61], [4.718, 8.599, 23.305], [9.909, 5.99, 19.945], [2.598, 8.099, 18.389], [1.217, 8.601, 23.308], [1.217, 4.822, 21.918], [0.97, 0.956, 17.859], [4.717, 10.07, 21.913], [8.217, 3.346, 23.302], [2.994, 6.201, 20.102], [8.218, 4.82, 21.916], [0.376, 3.73, 16.532], [8.244, 7.305, 19.469], [2.969, 2.054, 23.672], [2.972, 7.305, 23.681], [4.471, 4.238, 16.586], [6.468, 5.934, 22.207], [9.941, 0.758, 20.073], [2.002, 7.913, 16.461], [2.808, 0.902, 20.087], [4.716, 4.822, 21.917], [6.464, 7.306, 23.675], [6.467, 2.054, 23.67], [10.23, 8.441, 19.541], [0.883, 7.099, 11.837], [4.714, 7.346, 21.721], [7.29, 3.677, 18.596], [4.716, 2.095, 21.716], [9.964, 2.053, 23.675], [1.217, 10.07, 21.915], [2.967, 0.685, 22.201], [1.214, 7.348, 21.726], [2.327, 3.743, 14.93], [8.167, 2.156, 19.536], [8.219, 8.598, 23.307], [10.488, 7.008, 13.567], [2.966, 9.747, 23.728], [1.214, 2.098, 21.718], [4.716, 3.346, 23.302], [9.969, 9.745, 23.731], [9.965, 7.303, 23.684], [1.214, 7.059, 19.519], [9.967, 5.936, 22.21], [1.233, 2.154, 19.522], [1.216, 3.348, 23.304], [6.47, 0.683, 22.2], [2.966, 5.936, 22.209], [2.322, 4.525, 16.829], [9.954, 3.194, 19.455], [6.663, 1.488, 15.281], [6.582, 0.97, 20.132], [4.615, 7.334, 19.491], [4.71, 0.6, 19.506], [0.216, 3.193, 14.59], [6.467, 4.494, 23.73], [7.952, 8.98, 18.418], [2.901, 6.309, 15.75], [6.418, 6.493, 20.045], [10.078, 5.156, 14.151], [9.967, 4.494, 23.732], [9.679, 10.036, 18.467], [2.966, 4.494, 23.732], [5.269, 6.74, 17.603], [7.553, 5.696, 13.837], [8.658, 7.463, 13.475], [1.757, 10.296, 13.528], [0.246, 9.353, 16.811], [6.039, 6.268, 15.458], [8.373, 1.021, 17.889], [0.657, 3.485, 11.793], [0.776, 1.056, 15.13], [5.753, 8.603, 16.113], [5.671, 7.314, 16.339], [4.679, 8.73, 12.321], [6.562, 0.008, 16.833], [2.57, 9.919, 16.003], [9.612, 4.718, 17.987], [5.847, 3.926, 11.165], [0.782, 2.484, 12.706], [2.358, 5.936, 9.885], [4.139, 4.681, 14.284], [8.006, 6.169, 17.831]]}, "structure_after_r2SCAN": {"cell_angstrom": [10.5, 10.5, 29.0], "elements": "O Si O O O O Si O O O Si O O Si O O Si Si Si O O Si O O O Si Si O Si O O O Si O O Si Si O O Si O Si O Si O O O O Si Si O O Si O O Si O O Si O O O O O O O Si O O O Si O O O Hf O O O O O Hf O O Hf O O Hf O O O Hf O O O Hf O O O Hf O Hf O O O O O O O O O O O Hf O O Hf Hf Hf O O Hf O O Hf Hf Hf Hf Hf Hf Hf O O O Hf Hf Hf O O O O O O Hf O O Gd O Gd O O O B O O B O Gd O Gd Gd O O Gd O", "tags": "01001000101100110111010010110011010010011000100000010010000101110110111111221222111211221221211221211122211212222211212222212122211111112111121211111111111111111111", "positions_angstrom": [[7.891, 5.193, 6.407], [7.538, 0.25, 10.962], [6.822, 0.282, 8.136], [1.609, 0.13, 8.087], [1.994, 1.932, 10.258], [0.536, 1.276, 5.965], [8.693, 3.921, 7.071], [8.406, 7.182, 8.108], [3.253, 6.413, 12.3], [0.491, 7.145, 8.0], [9.127, 4.611, 10.192], [7.635, 1.634, 10.027], [2.058, 3.404, 5.457], [9.74, 7.282, 9.047], [9.708, 6.126, 10.146], [7.156, 9.36, 10.13], [4.563, 2.6, 8.345], [1.915, 6.02, 11.368], [0.641, 0.545, 16.194], [7.914, 4.598, 11.223], [5.439, 8.671, 7.84], [10.224, 10.127, 10.502], [3.94, 5.146, 5.318], [1.858, 6.798, 5.727], [4.885, 4.981, 9.516], [4.308, 0.776, 6.017], [6.968, 3.16, 14.628], [1.001, 9.975, 11.429], [6.03, 9.64, 8.99], [7.02, 7.79, 5.934], [6.245, 0.461, 11.949], [3.586, 0.737, 11.996], [7.302, 1.797, 8.403], [9.846, 8.767, 9.694], [4.41, 7.724, 5.572], [0.564, 7.515, 6.404], [4.571, 7.246, 11.686], [9.622, 7.086, 5.776], [4.414, 2.258, 5.268], [3.307, 2.169, 11.158], [8.994, 10.495, 11.555], [1.221, 1.483, 8.889], [6.127, 2.892, 8.443], [3.434, 6.524, 6.054], [8.474, 3.161, 14.024], [3.928, 3.719, 7.391], [5.436, 10.142, 5.659], [4.317, 1.161, 7.608], [8.194, 6.815, 6.527], [3.628, 3.622, 5.802], [8.135, 2.38, 7.119], [1.335, 4.666, 12.041], [0.884, 2.815, 6.386], [3.536, 6.479, 7.664], [10.288, 0.933, 9.47], [1.424, 10.497, 6.465], [8.848, 4.271, 8.631], [2.868, 0.084, 5.729], [5.616, 8.594, 6.223], [10.279, 3.565, 10.643], [0.703, 9.109, 6.146], [5.995, 3.956, 13.515], [3.69, 3.369, 12.126], [4.778, 10.128, 9.928], [10.112, 3.799, 6.297], [4.386, 2.348, 9.948], [3.813, 6.103, 9.197], [1.507, 2.741, 7.902], [7.106, 4.436, 15.738], [5.733, 6.229, 12.106], [4.823, 10.226, 11.554], [4.3, 7.407, 10.092], [1.65, 4.027, 18.347], [0.677, 8.682, 14.205], [9.3, 1.169, 21.754], [7.552, 10.552, 21.467], [4.318, 1.542, 17.296], [5.8, 10.23, 23.279], [7.551, 7.829, 21.275], [7.548, 2.579, 21.268], [5.766, 5.34, 17.035], [4.421, 9.668, 18.812], [0.385, 6.673, 17.222], [4.049, 9.083, 22.856], [9.268, 6.466, 19.526], [1.991, 8.568, 18.037], [0.549, 9.085, 22.86], [0.548, 5.306, 21.47], [0.357, 1.345, 17.562], [4.049, 10.554, 21.464], [7.549, 3.83, 22.854], [2.341, 6.677, 19.674], [7.55, 5.304, 21.468], [-0.061, 4.108, 16.248], [7.618, 7.773, 19.07], [2.3, 2.538, 23.223], [2.304, 7.789, 23.232], [3.968, 4.631, 16.426], [5.799, 6.418, 21.758], [9.27, 1.213, 19.669], [1.425, 8.248, 16.115], [2.157, 1.351, 19.671], [4.047, 5.305, 21.468], [5.796, 7.79, 23.227], [5.798, 2.538, 23.221], [9.557, 8.906, 19.154], [0.937, 7.236, 11.603], [4.045, 7.83, 21.272], [6.66, 4.177, 18.379], [4.047, 2.579, 21.268], [9.296, 2.537, 23.226], [0.549, 10.554, 21.467], [2.299, 1.169, 21.752], [0.546, 7.832, 21.277], [1.959, 3.992, 14.772], [7.534, 2.585, 19.141], [7.551, 9.082, 22.858], [10.221, 7.33, 13.148], [2.298, 10.231, 23.28], [0.546, 2.582, 21.27], [4.048, 3.83, 22.853], [9.301, 10.229, 23.283], [9.297, 7.787, 23.236], [0.571, 7.56, 19.128], [9.299, 6.42, 21.761], [0.59, 2.613, 19.147], [0.548, 3.832, 22.856], [5.801, 1.167, 21.752], [2.298, 6.42, 21.76], [1.868, 4.928, 16.572], [9.323, 3.627, 19.036], [6.346, 1.779, 15.04], [5.919, 1.426, 19.686], [3.96, 7.827, 19.064], [4.045, 1.074, 19.079], [-0.08, 3.538, 14.385], [5.798, 4.978, 23.281], [7.327, 9.417, 17.987], [2.383, 6.658, 15.476], [5.767, 6.948, 19.588], [9.826, 5.56, 13.928], [9.298, 4.977, 23.284], [9.045, 10.495, 18.072], [2.297, 4.978, 23.283], [4.652, 7.184, 17.205], [7.373, 5.936, 13.654], [8.378, 7.708, 12.976], [1.41, 10.804, 13.361], [-0.338, 9.732, 16.493], [5.525, 6.544, 15.12], [7.754, 1.456, 17.503], [0.628, 3.518, 11.706], [0.216, 1.462, 14.922], [5.116, 8.92, 15.579], [5.065, 7.648, 15.9], [4.634, 8.778, 12.253], [5.885, 0.276, 16.548], [2.01, 10.305, 15.711], [9.03, 5.161, 17.566], [5.848, 3.973, 11.142], [0.695, 2.501, 12.609], [2.363, 5.711, 9.858], [3.841, 4.893, 14.101], [7.406, 6.661, 17.418]]}, "run_times": ["melt and quench of 2 cells with the learned potential PET-MAD, 64 runs (164 atoms): 2,567 to 9,556 s each on 4 vCPUs (AMD EPYC, Intel Xeon).", "r²SCAN relaxation in VASP, 128 runs (164 atoms): 756 to 5,720 s each on 16 vCPUs (AMD EPYC, Intel Xeon).", "HSE06 single point in VASP, 4 runs (164 atoms): 1,456 to 2,248 s each on 16 vCPUs (AMD EPYC, Intel Xeon)."]}